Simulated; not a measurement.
{"formula": "SrPb3Sn2Se6", "space_group": "C2/m", "property": "Bader charges", "method": {"name": "r²SCAN+rVV10, with Bader's analysis of the density", "program": "our DFT code", "known_error": "In our tests on over 100 crystals, our DFT code's and VASP's mean charges of an element differed by 0.01 e in the median, and by about 0.3 e at most, in perchlorates, where our DFT code's match a calculation with all the electrons."}, "notes": ["Sites are numbered by element in the order of the structure's list, and are given only where an element's atoms differ by 0.05 e or more.", "A Bader charge is not an oxidation state: in a salt it's usually smaller, and in an alloy it also counts how the atoms share the space.", "Our own script averages the atoms' charges, and gives any maximum of the density on a bond between two like atoms of a non-metal or metalloid to those atoms.", "The values leave out spin–orbit coupling.", "The remaining notes are on the crystal's structure and ground state.", "The ground state's two gaps alone don't show whether spin–orbit coupling has inverted the bands.", "Without spin–orbit coupling, the gap in r²SCAN+rVV10 of a compound of Pb, Bi or Po can be far wider than the real one, as it is in PbTe and Bi₂Te₃.", "With spin–orbit coupling a gap in r²SCAN+rVV10 is usually too narrow, unless the bands are inverted, so it needn't be nearer the real one than the gap without."], "structure": {"cell": {"a": 18.848, "b": 4.319, "c": 8.65, "beta": 103.17}, "sites": [["Sr", "2a", 0, 0, 0], ["Pb", "2c", 0, 0, 0.5], ["Pb", "4i", 0.3337, 0, 0.1677], ["Sn", "4i", 0.3324, 0, 0.6658], ["Se", "4i", 0.1678, 0, 0.0899], ["Se", "4i", 0.1689, 0, 0.5792], ["Se", "4i", 0.4973, 0, 0.748]], "relaxed_in": "r²SCAN+rVV10", "starting_structure": "a calculated one from the Alexandria database"}, "values": {"mean_charges_e": {"Sr": 1.48, "Pb": 0.94, "Sn": 0.95, "Se": -1.03}, "charges_of_unlike_sites_e": {"Se1": -1.03, "Se2": -0.94, "Se3": -1.13}, "mean_basin_volumes_Å3": {"Sr": 19.1, "Pb": 25.8, "Sn": 24.0, "Se": 33.0}}, "ground_state": {"method": "r²SCAN+rVV10", "program": "our DFT code", "energy_above_hull_meV_per_atom": 28, "magnetic_order": "none"}, "run_times": {"this_property": ["Our DFT code, r²SCAN+rVV10 single point with Bader charges (12 atoms, 135 k-points): 17 s on 16 vCPUs (Intel Xeon)."]}}